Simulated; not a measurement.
{"formula": "LiTlS", "space_group": "P4/nmm", "property": "point defect", "of": {"defect": "interstitial Li"}, "method": {"name": "DD-RSH-CAM supercell at one k-point, with the atoms held where r²SCAN+rVV10 left them after a search in PBEsol, and corrected for its size", "program": "VASP 6.6.1, with our DFT code for the band gap and the permittivities, and pydefect 0.10.1 for the correction"}, "notes": ["Charges from +1 to −1 were calculated, in a supercell of 48 atoms whose images lie 11.1 Å apart. There, at one mean-value k-point, away from Γ, VASP relaxed seven defect structures with PBEsol, and then, with r²SCAN+rVV10, the best at each charge that the defect held. A relaxation stops, often at its first step in the second functional, once it is predicted to gain under 4 meV more in the first or 8 meV in the second, and that gain is counted. One that runs out of steps may have up to 50 meV left. The size correction (after Kumagai and Oba) uses a static permittivity of 12 to 83 by axis.", "Only its likeliest places were calculated, so a lower one may have been missed. Only the nearest neighbours are listed, so longer bonds may be left out.", "A shallow level's depth isn't the hybrid's own, since the model takes its mass and permittivity from the study in r²SCAN.", "The remaining notes are on the crystal's structure and ground state.", "The gap in r²SCAN+rVV10 is typically 20 to 30% too narrow, by our tests.", "With spin–orbit coupling a gap in r²SCAN+rVV10 is usually too narrow, so it needn't be nearer the real one than the gap without."], "values": {"host_band_gap_eV": 1.73, "stable_charges": [1, 0], "transition_levels": [{"charges": "+1/0", "above_valence_band_eV": 1.73, "below_conduction_band_eV": 0.0, "kind": "shallow donor"}]}, "structure": {"origin_choice": 2, "cell": {"a": 3.919, "c": 8.35}, "sites": [["Li", "2a", 0.75, 0.25, 0], ["Tl", "2c", 0.25, 0.25, 0.3427], ["S", "2c", 0.25, 0.25, 0.8288]], "relaxed_in": "r²SCAN+rVV10", "starting_structure": "a calculated one, made by putting other elements into a structure from the Materials Project or the Crystallography Open Database and relaxing it with the learned potential PET-OMat"}, "ground_state": {"method": "r²SCAN+rVV10", "program": "our DFT code", "energy_above_hull_meV_per_atom": 34, "magnetic_order": "none"}, "notes_on_the_results": {"notes": ["VASP then ran DD-RSH-CAM on three of the defect's structures and on the perfect cell, with the atoms held. Those are the states that were stable in r²SCAN or might become so, and the hybrid hasn't tested any other charge. The valence-band top is the perfect cell's highest level, moved by r²SCAN's step from its k-point to the true top, and the gap of 1.7 eV is DD-RSH-CAM's by our DFT code. These values leave out spin–orbit coupling, which narrows the ground state's gap by 0.15 eV. DD-RSH-CAM's share of exact exchange falls from 100% at short range to 14% at long range, which is the inverse of the crystal's electronic permittivity, and is half way between at 0.4 Å.", "As the Fermi level rises through the gap, the defect's charge goes from +1 to 0. (+1/0) is shallow: no deeper state of its electron was found, and a hydrogen-like model with a calculated band mass of 0.28 free-electron masses binds it by under 0.01 eV. No negative state was found to be stable in the gap (though the crossing (+1/−1) lies only 0.08 eV inside the conduction band).", "Counting from the valence-band top, the study from r²SCAN+rVV10's energies, in HSE06's gap of 1.5 eV, has (+1/0) shallow, under 0.01 eV from the conduction-band bottom by a hydrogen-like model.", "At a charge of +1, it has 2 S at 2.32 Å, 2 Tl at 2.66 Å and 1 Li at 2.76 Å."], "on_the_method": {"known_error": "This sort of defect wasn't checked systematically, but donors' levels deeper than 0.1 eV were 0.4 eV from measured ones on average, and anion vacancies' 0.2 eV."}}, "run_times": {"this_property": ["Our DFT code, r²SCAN DFPT permittivity and Born charges with their ground state (6 atoms, 128 k-points, further k-points of its own for the field's response): 49 s on 4 vCPUs (Intel Xeon).", "Our DFT code, RPA@r²SCAN dielectric matrix at one q-point with its ground state (6 atoms, 4 k-points, 1,151 empty bands, 150 eV screening cutoff): 13 s on 16 vCPUs (Intel Xeon).", "Our DFT code, DD-RSH-CAM single point (6 atoms, 128 k-points): 21 s on 16 vCPUs (Intel Xeon).", "Our DFT code, DD-RSH-CAM's screened stand-in single point with band energies (6 atoms, 128 k-points, bands at 4 k-points): 48 s on 16 vCPUs (Intel Xeon).", "Our DFT code, r²SCAN single point, 2 runs (6 atoms): 5 s (64 k-points) and 7 s (294 k-points) on 4 vCPUs (Intel Xeon).", "Our DFT code, r²SCAN single point with band energies, 4 runs (6 atoms): from 5 s (64 k-points, bands at 20 k-points) to 8 s (64 k-points, bands at 64 k-points) on 4 vCPUs (Intel Xeon), summing to 24 s.", "Our DFT code, HSE06 single point with band energies (6 atoms, 128 k-points, bands at 4 k-points): 35 s on 16 vCPUs (Intel Xeon).", "Our DFT code, r²SCAN DFPT Γ-point phonons, permittivity and Born charges with their ground state (6 atoms, 128 k-points, further k-points of its own for the field's response): 31 s on 16 vCPUs (Intel Xeon).", "Our DFT code, r²SCAN DFPT Γ-point phonons with their ground state (6 atoms, 432 k-points): 33 s on 16 vCPUs (Intel Xeon).", "pydefect, finite-size charge corrections, 9 runs: 2 to 3 s each on 4 vCPUs (AMD EPYC), summing to 22 s.", "Its runs, timed or not, include those on the perfect crystal, and the semilocal search for the defect's structures."]}}